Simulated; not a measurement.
{"formula": "NiWO4", "space_group": "P2/c", "property": "core-level binding energy in X-ray photoemission", "of": {"line": "W 4f7/2"}, "method": {"name": "r²SCAN+U (U = 2.4 eV on Ni and 3 eV on W) without the valence electrons' spin–orbit coupling, with a core electron taken out of one atom in a supercell of 96 atoms, and the valence electrons relaxed (ΔSCF)", "program": "dft", "known_error": "We have set no line with a U against a measurement. Without one, r²SCAN's own energies in crystals with a gap were usually too high, by up to 1.3 eV for a 1s line and 3.8 for others."}, "notes": ["The spins were started in the crystal's antiferromagnetic order.", "Counted from the valence band's top, an energy tells as much of that top as of the atom's charge, and a spectrum that is counted from the Fermi level would lie higher.", "The energies are the calculation's own, with no measured line to set their scale. In the supercell, the DFT code's search for a lower state of the electrons was off. Satellites, vibrations and surfaces are left out.", "The remaining notes are on the crystal's structure and ground state.", "In our tests on oxides of divalent Mn or Ni, the gap in r²SCAN with a U was mostly too narrow, by up to 1.8 eV.", "r²SCAN+U can choose the wrong magnetic order, or give one to a crystal that really has none."], "values": {"binding_energy_from_the_valence_band_top_eV": 33.71, "counted_from": "the valence band's top"}, "structure": {"cell": {"a": 4.611, "b": 5.674, "c": 4.918, "beta": 89.97}, "sites": [["Ni", "2e", 0, 0.158, 0.25], ["W", "2f", 0.5, 0.6799, 0.25], ["O", "4g", 0.2421, 0.1227, 0.5967], ["O", "4g", 0.2809, 0.392, 0.068]], "relaxed_in": "r²SCAN+U (U = 2.4 eV on Ni and 3 eV on W)", "starting_structure": "a measured one from the Crystallography Open Database"}, "ground_state": {"method": "r²SCAN+U", "program": "dft", "energy_above_hull_meV_per_atom": 0, "magnetic_order": "antiferromagnetic"}, "notes_on_the_results": {"notes": ["The same calculation in plain r²SCAN gives 33.79 eV.", "The hole leaves the supercell charged. The DFT code adds 0.38 eV for its periodic images, with the electrons' permittivity of 5.2 to 5.8 that it gives in PBEsol+U."]}, "run_times": {"this_property": ["r²SCAN+U single point (24 atoms, 16 k-points, spin-polarised): 10 s on 4 vCPUs (AMD EPYC).", "PBEsol+U DFPT permittivity and Born charges with their ground state (24 atoms, 36 k-points, 144-point k-mesh for the field's response in a reduced basis, spin-polarised): 3.7 min on 16 vCPUs (AMD EPYC).", "pydefect, image-charge correction: 2 s on 4 vCPUs (AMD EPYC).", "r²SCAN+U ΔSCF core-level binding energy from a ground state and a core-hole run (96 atoms, 4 k-points, spin-polarised): 3.3 min on 16 vCPUs (AMD EPYC).", "r²SCAN single point (24 atoms, 16 k-points, spin-polarised): 9 s on 4 vCPUs (AMD EPYC).", "r²SCAN ΔSCF core-level binding energy from a ground state and a core-hole run (96 atoms, 4 k-points, spin-polarised): 2.8 min on 16 vCPUs (AMD EPYC).", "Together these used 2.6 vCPU-hours."]}}